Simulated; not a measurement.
{"formula": "Cs2PtC2", "space_group": "P-3m1", "property": "point defect", "of": {"defect": "P on C's site"}, "method": {"name": "DD-RSH-CAM supercell at one k-point, with the atoms held where r²SCAN left them after a search in PBEsol, and corrected for its size", "program": "VASP 6.6.1, with our DFT code for the band gap and the permittivities, and pydefect 0.10.1 for the correction", "known_error": "Seventeen donors' levels were 0.19 eV from measured ones on average, but the six deeper than 0.1 eV were 0.4 off and the worst 1.7."}, "notes": ["Charges from +1 to −3 were calculated, in a supercell of 50 atoms whose images lie 11.4 Å apart. There, at one mean-value k-point, away from Γ, VASP relaxed 14 defect structures with PBEsol, and then, with r²SCAN, the best at each charge that the defect held. A relaxation stops, often at its first step in the second functional, once it is predicted to gain under 4 meV more in the first or 8 meV in the second, and that gain is counted. One that runs out of steps may have up to 50 meV left. The size correction (after Kumagai and Oba) uses a static permittivity of 7 to 27 by axis.", "Only the nearest neighbours are listed, so longer bonds may be left out.", "The remaining notes are on the crystal's structure and ground state.", "In an intermetallic compound, boride, carbide or silicide of a transition metal, the gap in r²SCAN can be too wide as well as too narrow.", "With spin–orbit coupling a gap in r²SCAN is usually too narrow, so it needn't be nearer the real one than the gap without."], "caution": "Some of these results are doubtful; see the notes after them.", "structure": {"cell": {"a": 5.69, "c": 5.216}, "sites": [["Cs", "2d", "1/3", "2/3", 0.2757], ["Pt", "1a", 0, 0, 0], ["C", "2c", 0, 0, 0.3786]], "relaxed_in": "r²SCAN", "starting_structure": "a measured one from the Crystallography Open Database"}, "values": {"host_band_gap_eV": 2.55, "stable_charges": [1, 0, -1], "transition_levels": [{"charges": "+1/0", "above_valence_band_eV": 1.46, "below_conduction_band_eV": 1.09}, {"charges": "0/-1", "above_valence_band_eV": 2.34, "below_conduction_band_eV": 0.21}]}, "ground_state": {"method": "r²SCAN", "program": "our DFT code", "energy_above_hull_meV_per_atom": 0, "magnetic_order": "none"}, "notes_on_the_results": {"notes": ["VASP then ran DD-RSH-CAM on four of the defect's structures and on the perfect cell, with the atoms held. Those are the states that were stable in r²SCAN or might become so, and the hybrid hasn't tested any other charge. The valence-band top is the perfect cell's highest level, moved by r²SCAN's step from its k-point to the true top, and the gap of 2.6 eV is DD-RSH-CAM's by our DFT code. These values leave out spin–orbit coupling, which narrows the ground state's gap by 0.41 eV. DD-RSH-CAM's share of exact exchange falls from 100% at short range to 16% at long range, which is the inverse of the crystal's electronic permittivity, and is half way between at 0.4 Å. Where a band edge is made of d levels whose shell isn't full, DD-RSH-CAM's gap can be far too wide: by 1 to 3 eV in the monoxides from MnO to NiO (Liu et al., 2020, J. Phys.: Condens. Matter 32, 015502). In our tests it is 0.7 eV too wide in TiO₂, whose shell is empty, and in LiCoO₂, whose cobalt has no moment, it is 6.5 eV where HSE06 gives 4.2.", "As the Fermi level rises through the gap, the defect's charge goes from +1 to 0, then −1. (+1/0) lies 1.46 eV above the valence-band top and 1.09 eV below the conduction-band bottom. (0/−1) lies 2.34 eV above the valence-band top and 0.21 eV below the conduction-band bottom.", "Counting from the valence-band top, the study from r²SCAN's energies, in HSE06's gap of 1.9 eV, has (+1/0) at 1.09 eV; (0/−1) at 1.75 eV. That puts (+1/0) 0.84 eV and (0/−1) 0.18 eV below HSE06's conduction-band bottom.", "At a charge of +1, it has 1 C at 1.59 Å, where C had 1 C at 1.27 Å. At a charge of 0, with one unpaired electron and 62% of the atoms' spin on one C and one Pt, it has 1 C at 1.64 Å, where C had 1 C at 1.27 Å, and lies 0.5 Å off the site. At a charge of −1, it has 1 C at 1.66 Å, where C had 1 C at 1.27 Å, and lies 0.5 Å off the site.", "At a charge of +1, DD-RSH-CAM leaves a force of 0.9 eV/Å, net of any in the perfect cell, on an atom, so that state might gain up to some tenths of an eV by relaxing."]}, "run_times": {"this_property": ["Our DFT code, r²SCAN DFPT permittivity and Born charges with their ground state (5 atoms, 180 k-points, 9×9×9 k-mesh for the density and further k-points of its own for the field's response): 22 s on 16 vCPUs (AMD EPYC).", "Our DFT code, RPA@r²SCAN dielectric matrix at one q-point with its ground state (5 atoms, 9 k-points, 1,312 empty bands, 150 eV screening cutoff): 35 s on 16 vCPUs (Intel Xeon).", "Our DFT code, DD-RSH-CAM single point (5 atoms, 5×5×5 k-mesh): 26 s on 16 vCPUs (Intel Xeon).", "Our DFT code, DD-RSH-CAM's screened stand-in single point with band energies (5 atoms, 5×5×5 k-mesh, bands at 8 k-points): 52 s on 16 vCPUs (Intel Xeon).", "Our DFT code, r²SCAN single point, 2 runs (5 atoms): 7 s (80 k-points) and 7 s (336 k-points) on 4 vCPUs (AMD EPYC).", "Our DFT code, HSE06 single point with band energies (5 atoms, 5×5×5 k-mesh, bands at 8 k-points): 74 s on 16 vCPUs (Intel Xeon).", "Our DFT code, r²SCAN single point with band energies (5 atoms, 150 k-points, bands at 4 k-points): 7 s on 4 vCPUs (Intel Xeon).", "Our DFT code, r²SCAN DFPT Γ-point phonons, permittivity and Born charges with their ground state (5 atoms, 180 k-points, 9×9×9 k-mesh for the density and further k-points of its own for the field's response): 30 s on 16 vCPUs (AMD EPYC).", "Our DFT code, r²SCAN DFPT Γ-point phonons with their ground state (5 atoms, 750 k-points): 24 s on 16 vCPUs (AMD EPYC).", "pydefect, finite-size charge corrections, 19 runs: 2 to 4 s each on 4 vCPUs, summing to 44 s.", "Its runs, timed or not, include those on the perfect crystal, and the semilocal search for the defect's structures."]}}